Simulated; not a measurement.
{"material": "amorphous SiO₂/largely crystalline HfO₂ with an oxide layer of 50% Dy and 50% Y", "family": "dipole layers between amorphous silica and largely crystalline hafnia", "design": {"dopant": "Dy", "codopant": "Y", "share": 50}, "added_cations_1e14_per_cm2": {"Dy": 3.63, "Y": 3.63}, "method": "Learned potentials made this structure. NEP89 quenched the two films, and PET-MAD relaxed them, and then, with every mass set to 25 u, melted the middle of the stack at 5000 K, held it at 3200 K for 4.5 ps, cooled it to 1400 K in 9 ps and then to 100 K, and relaxed it. r²SCAN in our DFT code at 500 eV (PAW, Γ point, dipole correction) then relaxed it for up to 12 steps, towards 0.12 eV/Å. Atoms tagged 0 stayed where the potentials put them, and those tagged 2 moved as one body. The undoped stacks' and crystalline oxides' values were calculated beforehand in our DFT code, with the same PAW files. A threshold shift is the vacuum step of a blank, which is the same stack with a layer of HfO₂, less this stack's. The learned potential is poor for open 4f shells, so it melted Y in place of Dy, and only the DFT relaxation tells the two apart. There Dy is trivalent, with its 4f electrons held in the core, so their levels are left out of the gap.", "check_against_measurements": "This method missed its check: for six elements, differences between mean shifts were 0.32 V off, where 0.25 was allowed and predicting no change gives 0.44. That supports a large change's direction, and not its size. The other quantities are unchecked. Measured with Dy alone, in other stacks: about −0.25 V from a 1 nm cap, of which an unknown share reached the interface (Van Elshocht et al., Journal of Vacuum Science and Technology B 27, 209, 2009). Measured with Y alone, in other stacks: −0.14 V for 0.1 nm of its oxide, and −0.22 V for 0.7 nm (Zheng et al., IEEE Transactions on Electron Devices, 2022).", "limits": "There is no silicon channel, gate metal or fixed charge, and the layer was put at the interface by hand. The potentials have no explicit long-range electrostatics. PET-MAD's energies favour large dipoles more than r²SCAN's do, so it probably exaggerates differences between layers. The slab's free faces can set its gap. The melt's height is fixed by an assumed volume for each oxide, which the added thickness mostly repeats.", "note": "This is one small glass. Its step scatters from glass to glass by 0.6 to 1.2 V, depending on the layer, so only the mean of many is a prediction. A state's shares are as our DFT code divides it among the atoms, and another division would give other shares.", "caution": "Some of these results are doubtful; see the notes after them.", "zero_of_the_shifts": "The blank only adds HfO₂ to HfO₂, which should shift nothing, yet its vacuum step lies 0.26 ± 0.05 V from that of the stack with no layer, for an unknown cause. So the zero of these shifts is unsure by about that much, and those from the blank were mostly more negative than the measured ones.", "threshold_shift_of_all_cells_V": {"mean": -0.301, "standard_error": 0.07, "cells": 128, "mean_from_the_stack_with_no_layer": -0.036}, "r2SCAN": {"vacuum_step_hafnia_less_silica_eV": -0.329, "slab_gap_eV": 3.938, "highest_filled_state_shares": {"O": 0.95, "Si": 0.01, "Hf": 0.04, "Y": 0.0, "Dy": 0.0}, "lowest_empty_state_shares": {"O": 0.6, "Si": 0.32, "Hf": 0.0, "Y": 0.03, "Dy": 0.05}, "threshold_shift_V": -0.726, "largest_force_left_eV_per_angstrom": 0.452, "dopants": {"Dy": {"effective_coordination_number": 5.05, "oxygen_bond_angstrom": 2.246, "share_of_its_oxygens_on_Si": 0.65, "share_of_its_oxygens_on_Hf": 0.35}, "Y": {"effective_coordination_number": 4.84, "oxygen_bond_angstrom": 2.237, "share_of_its_oxygens_on_Si": 0.42, "share_of_its_oxygens_on_Hf": 0.53}}, "Si_O_Si_bridges": 40, "oxygens_on_one_Si": 16, "O_O_bonds": 0}, "structure_from_the_learned_potentials": {"cell_angstrom": [10.5, 10.5, 29.0], "elements": "O Si O O O Si Si Si Si O O Si O O Si O O Si O O O Si O O O O O Si Si Si O O O O O Si O Si O Si O O O Si Si O O O Si Si O O Si O Si O O O O O O Si O O Si O O O O O O Si Hf O O Hf O Hf O Hf O O Hf O Hf O O O O O Hf Hf Hf O O Hf O O O Hf O Hf O Hf O O O O Hf Hf Hf Hf O Hf O O O Hf O O O O O Hf O Hf O O O O Hf O O O O Hf O O O O O Hf O O O O O O Y O O Y Dy Dy O Dy O O Dy O O Y Y O", "tags": "00010110100001111010110111100011010001011100000110011110100001100101011122221121112222111111222122112222111122111222211221212211111221112122221111111111111111111111", "positions_angstrom": [[9.705, 2.914, 5.142], [5.353, 4.503, 6.552], [2.316, 9.972, 5.666], [8.354, 3.005, 11.594], [0.91, 6.389, 7.482], [0.896, 4.398, 15.618], [6.297, 9.456, 11.004], [0.956, 6.766, 5.883], [0.172, 8.082, 10.516], [6.154, 0.969, 7.748], [7.594, 1.298, 5.58], [10.492, 2.656, 8.292], [0.578, 3.699, 7.196], [7.442, 8.81, 10.005], [3.343, 1.506, 10.707], [1.468, 7.241, 9.912], [2.413, 0.249, 10.213], [9.18, 1.547, 5.918], [6.772, 0.016, 12.126], [6.654, 5.392, 6.173], [2.868, 3.026, 11.064], [3.791, 1.078, 13.63], [1.204, 1.643, 8.67], [2.228, 1.433, 13.721], [9.413, 1.106, 19.827], [4.142, 1.01, 12.014], [10.39, 4.845, 11.8], [7.882, 5.614, 7.178], [3.874, 9.891, 6.203], [2.011, 6.292, 8.668], [9.4, 7.219, 9.977], [6.781, 6.242, 10.035], [5.508, 2.968, 6.035], [0.264, 7.971, 12.139], [10.183, 0.298, 5.569], [0.75, 9.684, 6.132], [4.953, 0.424, 5.5], [7.891, 7.383, 9.452], [9.308, 1.839, 7.517], [3.503, 4.456, 10.677], [0.389, 2.309, 12.0], [5.232, 4.382, 10.564], [0.666, 5.363, 5.06], [6.073, 1.426, 6.182], [3.725, 6.947, 6.365], [9.153, 5.271, 6.334], [5.13, 4.514, 8.174], [2.566, 4.958, 9.43], [9.873, 3.394, 11.291], [10.303, 4.247, 5.875], [4.221, 5.457, 5.908], [10.057, 3.354, 9.652], [1.162, 0.059, 9.145], [7.892, 9.909, 14.685], [6.267, 4.829, 9.303], [3.804, 10.355, 7.767], [10.186, 0.807, 14.002], [2.442, 7.147, 5.429], [4.506, 8.368, 6.128], [0.769, 9.697, 7.765], [0.193, 8.203, 5.666], [7.842, 0.614, 15.777], [5.686, 8.222, 11.888], [7.91, 7.113, 7.829], [4.909, 0.551, 8.717], [0.166, 9.663, 10.114], [7.689, 4.542, 8.4], [4.34, 1.855, 9.456], [3.37, 6.848, 7.962], [5.281, 10.015, 9.874], [6.448, 0.38, 16.642], [0.697, 1.942, 13.564], [0.863, 6.5, 23.502], [0.855, 2.498, 21.934], [0.863, 5.023, 22.118], [4.361, 1.246, 23.514], [2.66, 1.104, 20.041], [0.344, 7.207, 16.26], [2.613, 5.349, 23.934], [0.868, 2.144, 19.82], [6.154, 4.468, 16.48], [9.066, 0.521, 16.794], [6.111, 3.909, 22.408], [6.113, 0.097, 23.94], [0.86, 1.242, 23.514], [7.859, 10.276, 22.12], [6.265, 1.118, 19.712], [2.709, 3.61, 20.214], [2.541, 8.815, 20.183], [6.085, 3.66, 20.246], [6.114, 4.922, 18.482], [4.345, 2.199, 19.776], [7.862, 6.498, 23.504], [4.358, 7.746, 21.926], [0.861, 10.278, 22.112], [9.594, 4.818, 18.52], [2.61, 2.539, 23.888], [7.856, 2.499, 21.928], [7.822, 9.063, 18.345], [9.693, 10.12, 18.458], [6.114, 7.789, 23.882], [7.86, 1.247, 23.512], [4.362, 10.274, 22.125], [2.611, 3.907, 22.412], [9.55, 3.652, 20.325], [4.366, 0.912, 18.048], [2.228, 4.192, 16.49], [6.125, 7.032, 14.357], [6.111, 9.161, 22.41], [9.61, 9.163, 22.398], [5.962, 10.02, 18.481], [2.624, 4.782, 18.469], [0.783, 3.612, 18.524], [4.362, 6.494, 23.509], [2.605, 7.792, 23.879], [9.604, 2.543, 23.89], [7.857, 7.749, 21.919], [0.861, 7.452, 19.777], [2.548, 6.294, 19.982], [9.612, 5.354, 23.932], [4.36, 5.022, 22.119], [0.845, 0.794, 18.281], [9.612, 7.794, 23.869], [4.326, 7.412, 19.78], [4.358, 2.495, 21.929], [2.61, 9.16, 22.404], [4.337, 5.981, 18.264], [9.961, 4.81, 16.367], [9.6, 6.345, 19.913], [6.07, 8.902, 20.272], [7.864, 7.538, 19.737], [9.612, 0.099, 23.93], [6.112, 5.347, 23.932], [9.666, 8.882, 20.24], [7.916, 3.554, 18.312], [7.856, 2.389, 19.904], [2.607, 0.097, 23.933], [6.161, 6.407, 19.965], [7.861, 5.026, 22.117], [0.864, 7.748, 21.915], [6.108, 2.54, 23.883], [9.609, 3.911, 22.413], [4.413, 3.47, 18.208], [0.582, 8.617, 18.011], [4.445, 8.726, 18.216], [4.189, 10.21, 14.348], [7.463, 2.044, 15.087], [7.861, 6.136, 18.043], [2.621, 10.103, 18.386], [0.917, 6.136, 18.061], [6.847, 4.571, 13.458], [7.553, 5.641, 15.328], [5.345, 2.432, 16.318], [5.669, 6.043, 12.482], [1.061, 8.642, 15.223], [1.295, 6.04, 12.655], [9.146, 7.378, 15.328], [0.614, 3.32, 14.447], [9.94, 9.217, 14.005], [1.179, 5.861, 14.83], [4.771, 2.262, 14.194], [5.983, 9.146, 13.956], [6.908, 2.397, 13.01], [3.401, 5.494, 11.932]]}, "structure_after_r2SCAN": {"cell_angstrom": [10.5, 10.5, 29.0], "elements": "O Si O O O Si Si Si Si O O Si O O Si O O Si O O O Si O O O O O Si Si Si O O O O O Si O Si O Si O O O Si Si O O O Si Si O O Si O Si O O O O O O Si O O Si O O O O O O Si Hf O O Hf O Hf O Hf O O Hf O Hf O O O O O Hf Hf Hf O O Hf O O O Hf O Hf O Hf O O O O Hf Hf Hf Hf O Hf O O O Hf O O O O O Hf O Hf O O O O Hf O O O O Hf O O O O O Hf O O O O O O Y O O Y Dy Dy O Dy O O Dy O O Y Y O", "tags": "00010110100001111010110111100011010001011100000110011110100001100101011122221121112222111111222122112222111122111222211221212211111221112122221111111111111111111111", "positions_angstrom": [[9.705, 2.914, 5.142], [5.353, 4.503, 6.552], [2.316, 9.972, 5.666], [8.304, 3.168, 11.488], [0.91, 6.389, 7.482], [0.687, 3.733, 15.448], [6.295, 9.489, 11.002], [0.956, 6.766, 5.883], [0.151, 8.033, 10.449], [6.154, 0.969, 7.748], [7.594, 1.298, 5.58], [10.492, 2.656, 8.292], [0.578, 3.699, 7.196], [7.478, 8.78, 10.079], [3.285, 1.469, 10.66], [1.494, 7.281, 9.865], [2.378, 0.202, 10.173], [9.18, 1.547, 5.918], [6.693, 0.142, 12.038], [6.654, 5.392, 6.173], [2.846, 2.989, 11.054], [3.736, 1.252, 13.482], [1.204, 1.643, 8.67], [2.176, 1.548, 13.526], [9.226, 0.415, 19.493], [4.056, 0.854, 11.93], [10.544, 4.767, 11.828], [7.882, 5.614, 7.178], [3.874, 9.891, 6.203], [2.011, 6.292, 8.668], [9.409, 7.147, 9.889], [6.762, 6.237, 10.028], [5.508, 2.968, 6.035], [0.171, 7.828, 12.045], [10.183, 0.298, 5.569], [0.75, 9.684, 6.132], [4.953, 0.424, 5.5], [7.886, 7.37, 9.448], [9.308, 1.839, 7.517], [3.472, 4.428, 10.67], [0.215, 2.126, 11.818], [5.213, 4.357, 10.551], [0.666, 5.363, 5.06], [6.073, 1.426, 6.182], [3.725, 6.947, 6.365], [9.153, 5.271, 6.334], [5.13, 4.514, 8.174], [2.56, 4.948, 9.417], [9.872, 3.42, 11.245], [10.303, 4.247, 5.875], [4.221, 5.457, 5.908], [10.065, 3.427, 9.606], [1.111, 0.048, 9.143], [7.798, 9.458, 14.334], [6.269, 4.81, 9.307], [3.804, 10.355, 7.767], [10.37, 0.204, 13.602], [2.442, 7.147, 5.429], [4.506, 8.368, 6.128], [0.769, 9.697, 7.765], [0.193, 8.203, 5.666], [7.73, 0.083, 15.513], [5.662, 8.262, 11.894], [7.91, 7.113, 7.829], [4.909, 0.551, 8.717], [0.12, 9.623, 10.087], [7.689, 4.542, 8.4], [4.316, 1.839, 9.448], [3.37, 6.848, 7.962], [5.297, 9.964, 9.814], [6.329, -0.307, 16.308], [0.563, 1.592, 13.314], [0.687, 5.78, 23.197], [0.678, 1.778, 21.629], [0.686, 4.304, 21.813], [4.184, 0.526, 23.21], [2.499, 0.407, 19.737], [0.259, 6.523, 16.035], [2.436, 4.63, 23.629], [0.695, 1.456, 19.52], [5.979, 3.916, 16.223], [8.989, -0.112, 16.464], [5.934, 3.19, 22.103], [5.936, -0.622, 23.636], [0.683, 0.523, 23.209], [7.682, 9.557, 21.815], [6.11, 0.415, 19.414], [2.531, 2.89, 19.901], [2.372, 8.117, 19.868], [5.908, 2.947, 19.957], [5.914, 4.236, 18.214], [4.187, 1.495, 19.478], [7.685, 5.779, 23.2], [4.181, 7.027, 21.622], [0.684, 9.558, 21.808], [9.379, 4.136, 18.259], [2.433, 1.82, 23.584], [7.68, 1.78, 21.624], [7.666, 8.399, 18.024], [9.542, 9.426, 18.156], [5.937, 7.069, 23.577], [7.684, 0.528, 23.208], [4.186, 9.554, 21.82], [2.434, 3.188, 22.108], [9.348, 2.95, 20.034], [4.229, 0.222, 17.759], [2.023, 3.375, 16.266], [5.794, 6.972, 14.358], [5.934, 8.441, 22.105], [9.434, 8.444, 22.094], [5.802, 9.338, 18.173], [2.459, 4.084, 18.202], [0.567, 2.963, 18.269], [4.185, 5.774, 23.204], [2.428, 7.072, 23.574], [9.427, 1.824, 23.586], [7.68, 7.029, 21.615], [0.742, 6.763, 19.49], [2.399, 5.582, 19.772], [9.436, 4.635, 23.627], [4.184, 4.303, 21.814], [0.687, 0.117, 17.989], [9.435, 7.075, 23.564], [4.15, 6.72, 19.491], [4.181, 1.776, 21.624], [2.433, 8.44, 22.1], [4.137, 5.305, 17.984], [9.824, 4.351, 16.206], [9.443, 5.675, 19.583], [5.91, 8.214, 19.952], [7.683, 6.872, 19.437], [9.436, -0.62, 23.625], [5.935, 4.628, 23.628], [9.516, 8.194, 19.909], [7.726, 2.89, 18.017], [7.678, 1.697, 19.61], [2.43, -0.622, 23.628], [5.982, 5.72, 19.684], [7.684, 4.307, 21.812], [0.687, 7.029, 21.611], [5.932, 1.821, 23.578], [9.433, 3.192, 22.108], [4.269, 2.784, 17.92], [0.476, 7.971, 17.653], [4.29, 8.04, 17.914], [4.161, 10.583, 14.507], [7.296, 1.53, 14.909], [7.642, 5.52, 17.762], [2.472, 9.439, 18.089], [0.899, 5.504, 17.796], [6.834, 4.602, 13.375], [7.201, 5.509, 15.334], [5.17, 1.831, 16.017], [5.601, 6.031, 12.419], [1.1, 7.68, 14.682], [1.367, 6.068, 12.785], [9.038, 6.954, 15.254], [0.063, 2.687, 14.407], [9.854, 8.735, 13.888], [1.11, 5.129, 14.685], [4.739, 2.458, 13.877], [5.706, 9.09, 13.978], [6.913, 2.405, 12.913], [3.402, 5.48, 11.912]]}, "notes_on_the_results": {"known_limit": "Where our DFT code holds a lanthanide's 4f shell in the core, it uses pslibrary's PAW files with an added f projector. That projector was set by agreement with VASP, so a repeat in VASP isn't wholly independent. "}, "run_times": ["melt and quench of 2 cells with the learned potential PET-MAD, 64 runs (164 atoms): 2,441 to 5,552 s each on 4 vCPUs (AMD EPYC, Intel Xeon).", "r²SCAN relaxation in our DFT code, 128 runs (164 atoms): 108 to 2,228 s each on 16 vCPUs (AMD EPYC, Intel Xeon).", "HSE06 single point in our DFT code, 4 runs (164 atoms): 458 to 1,429 s each on 16 vCPUs (AMD EPYC, Intel Xeon)."]}